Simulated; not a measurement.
{"formula": "Mn2FePt8", "space_group": "C2/m", "property": "magnetic ground state among collinear orders", "method": {"name": "r²SCAN", "program": "dft", "known_error": "On metals of V to Ni other than oxides and halides in our tests, it told rightly whether a magnet has a net moment or is an antiferromagnet in 82 of 96, made strong magnets' net moments 14% too large on average, and gave moments to 13 of 22 that have no magnetic order. Its competing phases and elements may have used any of our builds. Put on one zero, their energies agreed within 0.13 meV per atom in nine of ten, but about one magnetic run in fifty ended in another state."}, "notes": ["The moments are spins alone, and a site's is that within a sphere whose radius is about 0.4 of its atom's shortest bond.", "A label such as Pt1 counts that element's sites, in the structure's order.", "The values with spin–orbit coupling rest on a further run, with no atom moved and the spins started along c. All the others leave it out.", "Moments that are too large can reverse the polarisation's sign, as they do in iron.", "r²SCAN puts the magnetic metals Cr, Fe and Co too low in energy beside many of their compounds, so one that has been made can seem unstable, most of all where that element is among its competing phases.", "In our tests r²SCAN made most magnetic metals' net moments too large, a few by over half. A weak moment can be several times too large, and even a large one may not be real."], "caution": "Some of these results are doubtful; see the notes after them.", "structure": {"cell": {"a": 14.006, "b": 3.929, "c": 6.194, "beta": 106.05}, "sites": [["Mn", "4i", 0.275, 0, 0.3579], ["Fe", "2a", 0, 0, 0], ["Pt", "4i", 0.0947, 0, 0.449], ["Pt", "4i", 0.18, 0, 0.9159], ["Pt", "4i", 0.3614, 0, 0.8121], ["Pt", "4i", 0.4546, 0, 0.2724]], "relaxed_in": "r²SCAN", "starting_structure": "a calculated one from the Alexandria database"}, "values": {"magnetic_order": "ferrimagnetic", "kind_of_order_is_decided_in_this_method": false, "net_moment_μB_per_formula_unit": 4.43, "magnetisation_T": 0.32, "site_moments_μB": {"Mn": [3.98, -4.01], "Fe": 3.5, "Pt1": [0.16, 0.07], "Pt2": 0.14, "Pt3": [0.2, 0.07], "Pt4": [0.23, 0.13]}, "spin_polarisation_at_fermi_level_percent": -23, "with_spin_orbit": {"sizes_of_spin_moments_μB": {"Mn": 3.98, "Fe": 3.48, "Pt": {"from": 0.06, "to": 0.21}}, "net_spin_moment_μB_per_formula_unit": 4.28}, "without_it_on_the_same_k_points": {"sizes_of_spin_moments_μB": {"Mn": 4.0, "Fe": 3.49, "Pt": {"from": 0.05, "to": 0.23}}, "net_spin_moment_μB_per_formula_unit": 4.34}, "list_of_orders": [{"order": "the ground state's order (spins opposed in all of the Mn–Mn pairs at 2.89 Å, half of the Fe–Mn pairs at 3.87 Å and all of the Mn–Mn pairs at 4.69 Å)", "energy_meV_per_magnetic_atom": -35}, {"order": "spins opposed in none of the Mn–Mn pairs at 2.89 Å, none of the Fe–Mn pairs at 3.87 Å and all of the Mn–Mn pairs at 4.69 Å", "energy_meV_per_magnetic_atom": -32}, {"order": "spins opposed in all of the Mn–Mn pairs at 2.89 Å, none of the Fe–Mn pairs at 3.87 Å and none of the Mn–Mn pairs at 4.69 Å", "energy_meV_per_magnetic_atom": -30}, {"order": "parallel spins", "energy_meV_per_magnetic_atom": 0}, {"order": "Fe opposed to Mn (spins opposed in none of the Mn–Mn pairs at 2.89 Å, all of the Fe–Mn pairs at 3.87 Å and none of the Mn–Mn pairs at 4.69 Å)", "energy_meV_per_magnetic_atom": 29}]}, "ground_state": {"method": "r²SCAN", "program": "dft", "energy_above_hull_meV_per_atom": 74}, "notes_on_the_results": {"notes": ["By their coarse meshes of k-points, the list's energies can be several meV off.", "The polarisation is averaged over about 0.1 eV, and is negative since it favours the minority spin.", "The magnetic order is undecided, since the lowest states are too close to rank with confidence. One of them has opposed spins and no net moment, and the values are for another. Spins are opposed in all of the Mn–Mn pairs at 2.85 Å and in half of the Fe–Mn pairs at 3.88 Å.", "This is the lowest state found from 14 collinear starts. The list's distances and energies, per Mn or Fe atom, are from rougher runs with fewer k-points, on the structure relaxed from parallel spins. With the two compared states relaxed and with the full k-points, this state lies 37 meV per Mn or Fe atom below parallel spins. The list leaves out further states, from −24 up.", "In its magnetic order, a distortion shifts atoms by up to 0.02 Å, which is averaged out in the structure that is given."]}}